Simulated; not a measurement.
{"material": "amorphous SiO₂/largely crystalline HfO₂ with an oxide layer of 75% Sc and 25% Mo", "family": "dipole layers between amorphous silica and largely crystalline hafnia", "design": {"dopant": "Sc", "codopant": "Mo", "share": 25}, "added_cations_1e14_per_cm2": {"Mo": 1.81, "Sc": 5.44}, "method": "Learned potentials made this structure. NEP89 quenched the two films, and PET-MAD relaxed them, and then, with every mass set to 25 u, melted the middle of the stack at 5000 K, held it at 3200 K for 4.5 ps, cooled it to 1400 K in 9 ps and then to 100 K, and relaxed it. r²SCAN at 500 eV (PAW, Γ point, dipole correction) then relaxed it for up to 12 steps, towards 0.12 eV/Å. Atoms tagged 0 stayed where the potentials put them, and those tagged 2 moved as one body. The undoped stacks' and crystalline oxides' values were calculated beforehand in the DFT code, with the same PAW files. A threshold shift is the vacuum step of a blank, which is the same stack with a layer of HfO₂, less this stack's.", "check_against_measurements": "This method missed its check: for six elements, differences between mean shifts were 0.32 V off, where 0.25 was allowed and predicting no change gives 0.44. That supports a large change's direction, and not its size. The other quantities are unchecked. No measured shift was compared for Mo. Measured with Sc alone, in other stacks: −0.05 V for a whole film of its oxide, with fixed charge taken out (Adachi et al., ECS Transactions 11(4), 157, 2007).", "limits": "There is no silicon channel, gate metal or fixed charge, and the layer was put at the interface by hand. The potentials have no explicit long-range electrostatics. PET-MAD's energies favour large dipoles more than r²SCAN's do, so it probably exaggerates differences between layers. The slab's free faces can set its gap. The melt's height is fixed by an assumed volume for each oxide, which the added thickness mostly repeats.", "note": "This is one small glass. Its step scatters from glass to glass by 0.6 to 1.2 V, depending on the layer, so only the mean of many is a prediction. A state's shares are as the DFT code divides it among the atoms, and another division would give other shares.", "zero_of_the_shifts": "The blank only adds HfO₂ to HfO₂, which should shift nothing, yet its vacuum step lies 0.26 ± 0.05 V from that of the stack with no layer, for an unknown cause. So the zero of these shifts is unsure by about that much, and those from the blank were mostly more negative than the measured ones. This layer's mean shift is negative from the blank and positive from the stack with no layer, so the calculation doesn't show which way it moves a threshold.", "threshold_shift_of_all_cells_V": {"mean": -0.052, "standard_error": 0.078, "cells": 125, "mean_from_the_stack_with_no_layer": 0.204}, "r2SCAN": {"vacuum_step_hafnia_less_silica_eV": -2.078, "slab_gap_eV": 2.649, "highest_filled_state_shares": {"O": 0.96, "Si": 0.02, "Hf": 0.0, "Mo": 0.0, "Sc": 0.01}, "lowest_empty_state_shares": {"O": 0.38, "Si": 0.0, "Hf": 0.03, "Mo": 0.57, "Sc": 0.02}, "threshold_shift_V": 0.397, "largest_force_left_eV_per_angstrom": 0.082, "dopants": {"Mo": {"effective_coordination_number": 4.04, "oxygen_bond_angstrom": 1.795, "share_of_its_oxygens_on_Si": 0.12, "share_of_its_oxygens_on_Hf": 0.5}, "Sc": {"effective_coordination_number": 4.73, "oxygen_bond_angstrom": 2.059, "share_of_its_oxygens_on_Si": 0.28, "share_of_its_oxygens_on_Hf": 0.66}}, "Si_O_Si_bridges": 43, "oxygens_on_one_Si": 10, "O_O_bonds": 0}, "structure_from_the_learned_potentials": {"cell_angstrom": [10.5, 10.5, 29.0], "elements": "O O Si O O Si O Si Si O O O Si O O O O O O O O O O Si O O O O O Si Si O Si Si O O O O Si O O O O Si Si O Si Si Si O O Si Si O Si O O O Si O O O Si O Si O O Si O O O Si O O Hf O O O Hf O Hf O O O O O O Hf O O Hf O O O O O Hf O Hf O Hf O Hf O Hf Hf O Hf Hf Hf O Hf O O Hf O O Hf O Hf O Hf O O O O O O O O Hf Hf O Hf O O O O Hf O Hf O O O Mo O O Sc O Sc O O O O Sc O O O Sc O O O Mo Sc O O Sc", "tags": "10111001000001111011110001100110010111100010001010000010110100100001101012122121121112211211112112221122221222212121212211221221111211122221121211111111111111111111111", "positions_angstrom": [[6.345, 7.41, 11.019], [4.267, 9.809, 8.657], [2.095, 2.77, 10.438], [9.532, 7.41, 13.41], [0.837, 2.916, 11.446], [1.011, 0.326, 6.61], [6.202, 9.382, 6.737], [6.239, 1.542, 12.734], [4.406, 6.244, 7.078], [1.91, 1.123, 5.508], [3.037, 5.492, 7.469], [6.726, 3.792, 5.049], [10.164, 8.204, 6.497], [1.118, 6.834, 9.964], [5.513, 0.134, 12.487], [5.137, 0.36, 16.347], [8.881, 3.624, 11.177], [7.624, 4.59, 7.467], [2.459, 9.115, 10.257], [8.222, 8.887, 11.517], [3.358, 3.315, 11.299], [2.504, 1.245, 9.939], [8.337, 10.475, 7.727], [10.288, 6.881, 9.038], [7.386, 8.302, 8.776], [1.871, 3.801, 9.197], [7.051, 1.592, 14.202], [5.408, 3.419, 7.331], [9.9, 5.67, 8.033], [9.538, 8.769, 12.552], [3.459, 6.703, 13.382], [10.489, 1.35, 7.315], [3.357, 1.663, 6.035], [1.634, 7.964, 11.033], [8.288, 2.269, 6.395], [10.056, 4.947, 12.943], [4.103, 5.251, 12.977], [5.253, 2.829, 12.987], [7.71, 7.813, 10.297], [9.252, 4.658, 5.545], [2.946, 2.609, 7.316], [0.332, 9.541, 5.884], [2.524, 7.227, 12.159], [2.288, 4.052, 7.644], [7.985, 3.82, 6.077], [8.599, 2.178, 9.031], [7.812, 2.81, 10.324], [4.647, 9.438, 7.116], [2.778, 10.296, 9.209], [0.233, 6.815, 5.862], [1.908, 10.267, 7.834], [6.268, 4.406, 8.32], [8.918, 1.454, 7.634], [4.84, 5.424, 5.713], [10.038, 3.446, 12.314], [10.433, 8.205, 8.111], [0.38, 8.76, 11.659], [6.605, 3.774, 9.755], [7.622, 9.087, 7.39], [9.031, 6.892, 10.089], [4.16, 0.255, 6.263], [5.475, 5.844, 8.287], [9.404, 5.936, 14.07], [4.175, 7.852, 6.869], [10.364, 5.351, 6.5], [8.543, 8.26, 6.338], [1.026, 4.237, 6.643], [3.907, 3.671, 12.755], [2.637, 6.478, 14.763], [4.233, 2.712, 5.119], [7.134, 1.784, 11.383], [5.255, 3.833, 5.734], [5.617, 7.564, 20.267], [6.716, 0.749, 23.891], [6.896, 2.501, 19.886], [6.72, 4.248, 23.901], [1.465, 0.746, 23.891], [8.123, 0.914, 19.596], [2.761, 9.489, 23.522], [0.5, 9.682, 18.371], [7.036, 5.994, 19.775], [9.486, 2.496, 22.132], [2.94, 0.75, 20.034], [0.425, 0.77, 20.315], [5.762, 2.292, 18.204], [9.158, 7.748, 23.943], [6.764, 5.995, 21.939], [1.47, 6.166, 16.309], [5.588, 4.216, 20.236], [6.761, 9.498, 21.934], [1.818, 5.976, 19.826], [3.109, 9.52, 18.066], [0.376, 7.752, 20.199], [5.604, 0.817, 20.31], [6.766, 2.505, 21.937], [8.099, 4.145, 19.681], [9.752, 7.788, 18.48], [1.513, 5.992, 21.939], [2.763, 2.492, 23.525], [6.717, 7.75, 23.892], [7.176, 9.51, 19.789], [8.485, 9.345, 18.151], [8.013, 9.495, 23.517], [4.233, 9.491, 22.132], [0.099, 0.746, 22.417], [8.014, 2.494, 23.521], [0.067, 2.497, 18.34], [8.014, 5.995, 23.524], [2.762, 5.99, 23.526], [0.098, 7.745, 22.418], [3.906, 7.742, 23.949], [4.384, 0.693, 18.596], [3.911, 4.241, 23.951], [8.16, 1.339, 16.687], [5.347, 7.743, 22.421], [8.427, 6.19, 17.964], [4.236, 5.993, 22.138], [6.486, 2.188, 16.141], [1.465, 7.742, 23.894], [0.102, 4.246, 22.422], [3.136, 2.43, 18.176], [1.798, 9.565, 19.881], [9.158, 0.743, 23.942], [9.485, 9.496, 22.126], [0.478, 5.914, 18.28], [3.906, 0.737, 23.945], [1.516, 2.502, 21.938], [2.92, 7.756, 20.001], [0.359, 4.267, 20.264], [4.55, 3.358, 16.114], [4.422, 7.698, 18.599], [5.352, 4.245, 22.425], [3.094, 6.075, 18.025], [1.628, 2.465, 19.771], [5.103, 7.855, 16.537], [4.238, 2.495, 22.138], [1.512, 9.493, 21.935], [9.161, 4.244, 23.945], [5.347, 0.743, 22.419], [8.184, 7.698, 20.004], [9.581, 0.679, 18.023], [1.469, 4.245, 23.9], [6.451, 9.22, 14.525], [9.486, 5.995, 22.135], [2.854, 2.866, 15.78], [5.615, 9.46, 18.59], [10.447, 0.376, 16.174], [9.723, 4.334, 18.553], [1.706, 4.013, 16.452], [6.079, 8.735, 12.503], [2.426, 1.209, 15.951], [9.408, 10.007, 13.527], [4.66, 7.775, 13.625], [3.174, 9.368, 15.113], [7.13, 5.818, 16.403], [0.663, 7.934, 16.697], [5.722, 5.954, 18.213], [2.859, 4.244, 19.951], [4.3, 4.211, 18.566], [10.321, 5.686, 15.394], [7.236, 3.932, 16.534], [9.799, 2.429, 13.525], [4.926, 9.238, 15.437], [1.552, 9.732, 16.486], [2.851, 3.154, 13.96], [7.876, 5.869, 14.61], [9.159, 1.012, 14.666]]}, "structure_after_r2SCAN": {"cell_angstrom": [10.5, 10.5, 29.0], "elements": "O O Si O O Si O Si Si O O O Si O O O O O O O O O O Si O O O O O Si Si O Si Si O O O O Si O O O O Si Si O Si Si Si O O Si Si O Si O O O Si O O O Si O Si O O Si O O O Si O O Hf O O O Hf O Hf O O O O O O Hf O O Hf O O O O O Hf O Hf O Hf O Hf O Hf Hf O Hf Hf Hf O Hf O O Hf O O Hf O Hf O Hf O O O O O O O O Hf Hf O Hf O O O O Hf O Hf O O O Mo O O Sc O Sc O O O O Sc O O O Sc O O O Mo Sc O O Sc", "tags": "10111001000001111011110001100110010111100010001010000010110100100001101012122121121112211211112112221122221222212121212211221221111211122221121211111111111111111111111", "positions_angstrom": [[6.33, 7.32, 10.922], [4.267, 9.809, 8.657], [2.119, 2.749, 10.376], [9.687, 7.489, 13.379], [0.873, 2.88, 11.388], [1.011, 0.326, 6.61], [6.202, 9.382, 6.737], [6.261, 1.515, 12.582], [4.406, 6.244, 7.078], [1.91, 1.123, 5.508], [3.037, 5.492, 7.469], [6.726, 3.792, 5.049], [10.164, 8.204, 6.497], [1.151, 6.795, 9.9], [5.43, 0.157, 12.406], [5.263, 0.301, 16.053], [8.857, 3.59, 11.2], [7.624, 4.59, 7.467], [2.501, 9.099, 10.227], [8.197, 8.815, 11.459], [3.439, 3.283, 11.143], [2.502, 1.225, 9.91], [8.337, 10.475, 7.727], [10.288, 6.881, 9.038], [7.386, 8.302, 8.776], [1.841, 3.801, 9.177], [7.147, 1.538, 13.987], [5.408, 3.419, 7.331], [9.9, 5.67, 8.033], [9.566, 8.78, 12.424], [3.573, 6.681, 13.167], [10.489, 1.35, 7.315], [3.357, 1.663, 6.035], [1.646, 7.947, 10.94], [8.288, 2.269, 6.395], [10.233, 5.049, 12.682], [4.239, 5.279, 12.677], [5.385, 2.877, 12.824], [7.708, 7.727, 10.247], [9.252, 4.658, 5.545], [2.946, 2.609, 7.316], [0.332, 9.541, 5.884], [2.513, 7.233, 12.085], [2.288, 4.052, 7.644], [7.985, 3.82, 6.077], [8.599, 2.178, 9.031], [7.813, 2.803, 10.295], [4.647, 9.438, 7.116], [2.784, 10.29, 9.19], [0.233, 6.815, 5.862], [1.908, 10.267, 7.834], [6.268, 4.406, 8.32], [8.918, 1.454, 7.634], [4.84, 5.424, 5.713], [10.112, 3.49, 12.227], [10.433, 8.205, 8.111], [0.35, 8.744, 11.459], [6.61, 3.785, 9.76], [7.622, 9.087, 7.39], [9.04, 6.834, 10.087], [4.16, 0.255, 6.263], [5.475, 5.844, 8.287], [9.53, 5.942, 13.852], [4.175, 7.852, 6.869], [10.364, 5.351, 6.5], [8.543, 8.26, 6.338], [1.026, 4.237, 6.643], [4.029, 3.693, 12.561], [2.843, 6.379, 14.571], [4.233, 2.712, 5.119], [7.149, 1.666, 11.233], [5.255, 3.833, 5.734], [5.828, 7.458, 19.889], [6.926, 0.627, 23.513], [7.098, 2.389, 19.53], [6.929, 4.126, 23.523], [1.675, 0.625, 23.514], [8.302, 0.785, 19.299], [2.97, 9.367, 23.144], [0.669, 9.558, 18.028], [7.232, 5.88, 19.401], [9.696, 2.375, 21.754], [3.119, 0.645, 19.668], [0.6, 0.656, 19.929], [5.891, 2.22, 17.903], [9.368, 7.627, 23.566], [6.974, 5.873, 21.561], [1.601, 6.052, 16.028], [5.798, 4.114, 19.873], [6.971, 9.377, 21.556], [2.01, 5.851, 19.464], [3.274, 9.4, 17.72], [0.579, 7.649, 19.842], [5.796, 0.694, 19.943], [6.975, 2.383, 21.559], [8.299, 4.025, 19.306], [9.929, 7.689, 18.136], [1.723, 5.871, 21.561], [2.973, 2.371, 23.147], [6.927, 7.628, 23.515], [7.346, 9.382, 19.428], [8.65, 9.237, 17.807], [8.222, 9.373, 23.14], [4.443, 9.369, 21.754], [0.309, 0.625, 22.04], [8.223, 2.373, 23.144], [0.24, 2.391, 17.991], [8.223, 5.874, 23.146], [2.972, 5.868, 23.149], [0.308, 7.624, 22.04], [4.116, 7.621, 23.571], [4.56, 0.57, 18.242], [4.121, 4.119, 23.573], [8.284, 1.291, 16.47], [5.557, 7.621, 22.044], [8.579, 6.097, 17.632], [4.445, 5.871, 21.761], [6.62, 2.153, 15.886], [1.675, 7.62, 23.516], [0.312, 4.124, 22.044], [3.268, 2.305, 17.781], [1.995, 9.438, 19.506], [9.367, 0.621, 23.565], [9.694, 9.375, 21.748], [0.627, 5.826, 17.963], [4.115, 0.616, 23.567], [1.725, 2.381, 21.56], [3.122, 7.636, 19.654], [0.56, 4.149, 19.886], [4.702, 3.33, 15.878], [4.592, 7.587, 18.237], [5.562, 4.123, 22.048], [3.25, 5.967, 17.674], [1.805, 2.361, 19.393], [5.236, 7.788, 16.196], [4.448, 2.373, 21.76], [1.721, 9.372, 21.557], [9.371, 4.122, 23.567], [5.557, 0.621, 22.041], [8.385, 7.584, 19.669], [9.757, 0.567, 17.748], [1.678, 4.124, 23.522], [6.603, 9.164, 14.247], [9.695, 5.874, 21.757], [2.985, 2.79, 15.572], [5.783, 9.347, 18.232], [10.573, 0.288, 15.891], [9.893, 4.219, 18.142], [1.788, 3.914, 16.209], [6.095, 8.768, 12.266], [2.54, 1.13, 15.589], [9.483, 10.101, 13.274], [4.752, 7.775, 13.394], [3.301, 9.324, 14.791], [7.276, 5.735, 16.082], [0.825, 7.836, 16.349], [5.885, 5.845, 17.845], [3.066, 4.12, 19.569], [4.514, 4.096, 18.191], [10.398, 5.585, 15.187], [7.448, 3.861, 16.265], [9.901, 2.592, 13.532], [5.05, 9.182, 15.118], [1.684, 9.644, 16.122], [2.996, 3.206, 13.775], [7.974, 5.816, 14.272], [9.269, 1.042, 14.487]]}, "run_times": ["melt and quench of 2 cells with the learned potential PET-MAD, 64 runs (167 atoms): 2,486 to 5,265 s each on 4 vCPUs (AMD EPYC, Intel Xeon).", "r²SCAN relaxation, 127 runs (167 atoms): 100 to 968 s each on 16 vCPUs (AMD EPYC, Intel Xeon).", "HSE06 single point, 4 runs (167 atoms): 435 to 449 s each on 16 vCPUs (AMD EPYC)."]}